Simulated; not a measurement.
{"formula": "Cu6AlO8Cl", "space_group": "R-3m", "property": "magnetic ground state among collinear orders", "method": {"name": "r²SCAN", "program": "dft", "known_error": "On oxides and halides that come out as metals without a U in our tests, it told rightly whether a magnet has a net moment or is an antiferromagnet in 25 of 44, and gave moments to 32 of 38 that have no magnetic order. Its competing phases and elements may have used any of our builds. Put on one zero, their energies agreed within 0.13 meV per atom in nine of ten, but about one magnetic run in fifty ended in another state."}, "notes": ["The moments are spins alone, and a site's is that within a sphere whose radius is about 0.4 of its atom's shortest bond.", "A label such as Cu2 counts that element's sites, in the structure's order.", "The polarisation is averaged over about 0.1 eV.", "Without a U, r²SCAN can turn an insulating oxide or halide with moments into a metal.", "r²SCAN can give a metal moments that are too large, or that the real one lacks, and can choose the wrong order."], "caution": "Some of these results are doubtful; see the notes after them.", "structure": {"cell": {"a": 6.163, "c": 16.261}, "sites": [["Cu", "9d", 0.5, 0, 0.5], ["Cu", "9e", 0.5, 0, 0], ["Al", "3a", 0, 0, 0], ["Cl", "3b", 0, 0, 0.5], ["O", "6c", 0, 0, 0.153], ["O", "18h", 0.1618, 0.8382, 0.7177]], "relaxed_in": "r²SCAN", "starting_structure": "a calculated one, made by putting other elements into a structure from the Materials Project or the Crystallography Open Database and relaxing it with the learned potential PET-OMat"}, "values": {"magnetic_order": "ferromagnetic", "kind_of_order_is_decided_in_this_method": false, "net_moment_μB_per_formula_unit": 3.97, "magnetisation_T": 0.26, "site_moments_μB": {"Cu2": 0.6, "Cu1": 0.29, "O2": 0.18, "O1": 0.08}, "spin_polarisation_at_fermi_level_percent": 44, "list_of_orders": [{"order": "spins opposed in 1/3 of the Cu–Cu pairs at 3.16 Å, 1/3 at 4.46 Å and 1/3 at 5.47 Å", "energy_meV_per_magnetic_atom": -1.1}, {"order": "parallel spins", "energy_meV_per_magnetic_atom": 0}, {"order": "spins opposed in 1/4 of the Cu–Cu pairs at 3.16 Å, half at 4.46 Å and half at 5.47 Å", "energy_meV_per_magnetic_atom": 2.4}, {"order": "spins opposed in 1/3 of the Cu–Cu pairs at 3.16 Å, 1/3 at 4.46 Å and 2/3 at 5.47 Å", "energy_meV_per_magnetic_atom": 6.7}]}, "ground_state": {"method": "r²SCAN", "program": "dft", "energy_above_hull_meV_per_atom": 27}, "notes_on_the_results": {"notes": ["By their coarse meshes of k-points, the list's energies can be several meV off.", "The crystal's relaxation began in space group Fm-3m with 16 atoms in the primitive cell, and didn't keep that symmetry.", "The magnetic order is undecided, since the lowest states are too close to rank with confidence. One of them has opposed spins and no net moment, and the values are for another.", "This is the lowest state found from 14 collinear starts. The list's distances and energies, per magnetic atom, are from rougher runs with fewer k-points, on the structure to which parallel spins first relaxed. With the two compared states relaxed and with the full k-points, the best other state (spins opposed in 1/4 of the pairs at 3.16 Å, half at 4.46 Å and half at 5.47 Å) lies 3.0 meV per magnetic atom higher. The best other state turns over less often than the simplest orders do, as with two layers up and two down, or unevenly, as with one spin in four. Against parallel spins, the lowest of the simplest lies at +21 meV per magnetic atom in the rougher runs. The list leaves out further states, from +9.9 up. The atoms that count as magnetic here are half of the Cu.", "Parallel spins gain 19.6 meV per magnetic atom by a distortion that changes the crystal's symmetry, to which an opposed order led, and the comparison allows for that.", "The minority spin has a gap of 1.07 eV, with the Fermi level within 0.05 eV of its upper edge."]}}